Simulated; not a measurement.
{"formula": "Ca3Cu2Zn2As4", "space_group": "P-3m1", "property": "point defect", "of": {"defect": "Li on Zn's site"}, "method": {"name": "r²SCAN supercell at one k-point, searched from several starting structures in PBEsol, corrected for its size, and set against HSE06's band edges", "program": "VASP 6.6.1, with our DFT code for the band edges and the permittivity, and pydefect 0.10.1 for the correction", "known_error": "Twenty-four acceptors' levels were 0.26 eV from measured ones on average, and mostly too deep; formation energies were 0.5 eV off for Schottky and Frenkel pairs, nearly all in halides, and a like calculation of neutral oxygen vacancies was 0.8 eV off."}, "notes": ["Charges from +1 to −1 were calculated, in a supercell of 77 atoms whose images lie 11.0 Å apart. There, at one mean-value k-point, away from Γ, VASP relaxed eight defect structures with PBEsol, and then, with r²SCAN, the best at each charge that the defect held. A relaxation stops, often at its first step in the second functional, once it is predicted to gain under 4 meV more in the first or 8 meV in the second, and that gain is counted. One that runs out of steps may have up to 50 meV left. The size correction (after Kumagai and Oba) uses a static permittivity of 17 to 21 by axis, from our DFT code's perturbation theory with r²SCAN. That functional gives this crystal a direct gap of only 0.21 eV, so the permittivity is a rough one, from a coarse k-mesh that avoids the points of high symmetry.", "Only the nearest neighbours are listed, so longer bonds may be left out."], "caution": "Some of these results are doubtful; see the notes after them.", "structure": {"cell": {"a": 4.155, "c": 14.911}, "sites": [["Ca", "1a", 0, 0, 0], ["Ca", "2c", 0, 0, 0.2661], ["Cu", "2d", "1/3", "2/3", 0.1347], ["Zn", "2d", "1/3", "2/3", 0.5616], ["As", "2d", "1/3", "2/3", 0.3876], ["As", "2d", "1/3", "2/3", 0.8669]], "relaxed_in": "r²SCAN", "starting_structure": "a calculated one from the Open Quantum Materials Database"}, "values": {"host_band_gap_eV": 0.67, "stable_charges": [0, -1], "transition_levels": [{"charges": "0/-1", "above_valence_band_eV": 0.01, "below_conduction_band_eV": 0.66, "kind": "shallow acceptor"}], "formation_energy_with_fermi_level_at_valence_band_top_eV": {"0": -0.65, "-1": -0.64}, "formation_energy_with_fermi_level_in_mid_gap_eV": -0.98, "growth_for_these_energies": {"favours_the_defect": "most", "chemical_potentials_from_elements_at_0_K_eV": {"Li": -1.11, "Zn": -0.7}, "in_equilibrium_with": ["solid CaCuAs from the Materials Project", "solid CaAs₃ from the Materials Project", "solid LiCaAs from the Materials Project", "solid LiZnAs from the Materials Project"]}}, "ground_state": {"method": "r²SCAN", "program": "our DFT code", "energy_above_hull_meV_per_atom": 0, "magnetic_order": "none"}, "notes_on_the_results": {"notes": ["Its formation energy is below zero at every Fermi level, so either the crystal takes up this defect in bulk, or a competing phase that would limit it isn't listed.", "Aligned by the mean electrostatic potential, HSE06's valence-band top lies 0.24 eV below r²SCAN's, and its conduction-band bottom 0.21 eV above r²SCAN's, whose gap is 0.21 eV with the supercell's settings. Unless it is said below, a deep level stays put while those edges move, so its depth changes by that edge's shift.", "The level (0/−1) is shallow: no deeper state of its hole was found by a search that began in PBEsol, and a hydrogen-like model with a calculated band mass of 0.25 free-electron masses binds it by under 0.01 eV.", "At a charge of −1, it has 4 As at 2.55 to 2.59 Å and 3 Zn at 2.91 Å, where Zn had 4 As at 2.52 to 2.59 Å and 3 Zn at 3.02 Å.", "The remaining notes are on the crystal's structure and ground state.", "In r²SCAN, a gap as narrow as this crystal's is often half the real one, or less."]}, "run_times": {"this_property": ["Our DFT code, r²SCAN single point (11 atoms, 72 k-points): 8 s on 4 vCPUs (AMD EPYC).", "Our DFT code, HSE06 single point with band energies, 3 runs (11 atoms, 98 k-points): from 69 s (bands at 1 k-point) to 2.2 min (bands at 4 k-points) on 16 vCPUs (AMD EPYC), summing to 4.7 min.", "Our DFT code, r²SCAN single point with band energies (11 atoms, 98 k-points, bands at 4 k-points): 7 s on 4 vCPUs (AMD EPYC).", "Our DFT code, r²SCAN DFPT permittivity and Born charges with their ground state (11 atoms, 54 k-points): 3.0 min on 16 vCPUs (AMD EPYC).", "Our DFT code, r²SCAN DFPT Γ-point phonons with their ground state (11 atoms, 54 k-points): 8.1 min on 16 vCPUs (AMD EPYC).", "pydefect, finite-size charge corrections, 7 runs: 2 to 3 s each on 4 vCPUs (AMD EPYC), summing to 16 s.", "Its runs, timed or not, include those on the perfect crystal, and any on an element, but not those behind its hull of competing phases."]}}